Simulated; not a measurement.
{"film": "amorphous In–Zn oxide (In:Zn = 1:5)", "defect": "one H in an oxygen vacancy", "method": "Plane-wave PAW DFT in VASP 6.6.1, with the potentials In_d, Ga_d_GW, Zn, O and H, at 450 eV, in a periodic amorphous cell of about 72 metal atoms, made self-consistent at the one k-point (¼, ¼, ¼). Each run begins with a rough one in PBEsol, which in a charged cell gives a BRMIX warning, as it starts from neutral atoms. Every run is a single point at a structure that r²SCAN relaxed in our DFT code, in a cell that a learned potential had quenched. A defect's structure is a minimum from a search about one site. It needn't be the lowest there, nor its charge the stable one. The cell has one defect for about 100 O, and a uniform background cancels any charge. Its O are matched to the perfect film's by the least movement, which also names any vacant site, and a distance from the defect is from the nearest of that site and its H. r²SCAN and LAK are meta-GGAs, and HSE06 is a screened hybrid. A shift is a core electron's binding energy, as XPS sees it, less its element's mean in the perfect cell. An initial-state shift has no hole, and is that of the depth of r²SCAN's 1s level, for the metals too. A shift with the hole comes from the cost in total energy of taking an electron from one atom's O 1s, In 3d, Ga 2p or Zn 2p shell and out of the cell, while the valence electrons relax, without spin, and the atoms and the other core electrons are held. That cost less the 1s level's depth is set against its mean over eight O, or two atoms of that metal, drawn at random from the perfect cell, and the difference is added to the initial-state shift. A defect's cell is aligned with the perfect one on the levels of the half of the atoms that lie furthest from the defect. The atoms described are any hydroxyl's O, the nearest metal to any H on metal and, where electrons are trapped, the nearby metal or pair of metals whose spheres gain most s electrons in r²SCAN. Beside an H, those must also match the metals that hold the electrons in our DFT code. If that leaves no O or no metal, the most changed one is added, which is that within 4 Å whose 1s level the defect moves most, up or down. In, Ga and Zn count as bonded to O within 2.65, 2.35 and 2.5 Å, and to H within 2.45, 2.2 and 2.25, and H to O within 1.3.", "film's_making": "The film is modelled by 6 cubic, periodic and stoichiometric cells of 150 atoms, with no surface and no hydrogen of their own. A learned potential cooled each from a melt, at 30 K/ps from 1,900 to 700 K, at no pressure. Most compositions were cooled more slowly, but those like this one then tend to crystallise. 2 more of this film's cells were dropped for beginning to crystallise. r²SCAN relaxed the cells to zero pressure, though a cube keeps a shear stress of about 1 GPa, and aged them: it put a vacancy (neutral, and +2) or a proton at each O, or a hydride beside each metal atom, relaxed, undid that and relaxed again, and kept any form that was over 0.04 eV lower with no O–O or metal–metal bond. A wider search can still find lower ones. A sputtered or ALD film isn't made so, and its structure may differ.", "known_errors": "An initial-state shift can have the wrong sign beside a defect: in our first 450 or so defects, r²SCAN's hole added 0.4 to 1.0 eV at a hydroxyl, and took 0.3 to 1.0 eV from a metal with trapped electrons, 0.2 ± 0.1 from a hydride's metal and 0.1 ± 0.2 from an O beside a vacancy. Beside a charged defect that was alone, with no free carriers, the shifts would be roughly 0.2 eV higher for each positive charge and lower for each negative one, which can be 100% of them, and that isn't added. The few drawn atoms leave the zero of the shifts with a hole unsure by about 0.04 eV, or 8% of a shift of 0.5 eV. In five defects' cells, a cutoff of 600 eV or four k-points moved r²SCAN's shifts by at most 0.01 eV, or 2% of their mean size. Between gases, such shifts were within about 5% of those of PySCF with all electrons, though each metal had only two or three gases. No larger cell was tried, and no second code has repeated a film.", "lab_check": "Against hydroxyls' measured O 1s shifts in eight crystalline hydroxides and oxyhydroxides, r²SCAN's were 14% (0.16 eV) off on average, mostly too small, which passes our bar of 25%. LAK's and HSE06's were 12% off. In amorphous InGaZnO₄, ZnGa₂O₄ and ZnAl₂O₄, seven separations of O 1s from a metal's line, less the same in that metal's own oxide, were 92% (0.23 eV) off in r²SCAN, which misses that bar, though the sources themselves scatter by 0.1 to 0.3 eV. The shifts of metal–metal bonds in GaSe and InSe had the right sign and were 33% too small, but are too few for a test. No shift at a vacancy or a hydride was checked.", "series": "XPS shifts: single H atoms in oxygen vacancies in amorphous In–Zn oxide (In:Zn = 1:5)", "cell": {"name": "cell 4, site 115", "atoms_with_no_defect": "In12 Zn60 O78", "side_Å": 12.29, "film's_density_g/cm³": 5.92}, "charge": "+1", "hydrogen_is": "H on metal", "metals_about_the_vacant_site_in_the_perfect_film": "Zn4", "atoms_within_4_Å_of_the_defect_or_described_below,_by_their_numbers_in_this_cell,_xyz_in_Å": "the vacant site: -0.06 -0.24 0.30; H 149: 0.00 0.00 0.00; Zn 53: -0.57 1.61 -0.12; Zn 44: 0.48 -0.95 -1.37; Zn 71: 1.66 -0.09 1.48; Zn 68: -1.38 -1.52 1.31; O 138: 0.60 -1.58 1.98; O 134: -0.44 1.89 -2.03; O 119: -1.73 -0.17 2.70; O 131: 2.17 -0.11 -1.97; O 101: 0.85 -2.81 -0.82; O 114: -2.47 -1.94 -0.32; Zn 55: 1.39 1.63 -2.26; O 104: -2.29 2.09 0.59; O 135: 3.00 0.86 0.68; O 136: 0.33 3.04 0.98; O 72: -0.84 -1.49 -2.73; O 97: 1.32 0.90 3.23; In 0: -0.09 -0.62 3.88; In 5: -2.84 -0.92 -2.17; Zn 35: -0.17 -4.01 0.30; Zn 49: 0.38 2.56 2.91; Zn 56: -2.89 1.42 2.32; Zn 50: 3.83 -0.11 -0.73", "atoms": [{"line": "O 1s of atom 138", "is": "the most changed O within 4 Å", "neighbours_(and_how_many_O_each_metal_has)": "Zn at 1.90 Å (3 O), Zn at 2.02 Å (4 O), Zn at 2.09 Å (4 O), In at 2.24 Å (5 O)", "from_the_defect_Å": 2.25, "in_the_perfect_film": "Zn at 1.95 Å (4 O), Zn at 1.98 Å (4 O), Zn at 2.09 Å (5 O), In at 2.21 Å (5 O)", "moved_from_there_Å": 1.16, "initial-state_shift_in_r²SCAN_eV": 0.36, "of_which_the_change_from_the_perfect_film_eV": 0.53, "shift_with_the_hole_eV": {"r²SCAN": 0.22, "LAK": 0.25, "HSE06": 0.26}}, {"line": "Zn 2p of atom 53", "is": "the nearest metal to an H on metal", "neighbours": "O at 1.93, 1.94 and 2.02 Å; H at 1.71 Å; nearest metal Zn at 2.73 Å", "from_the_defect_Å": 1.71, "in_the_perfect_film": "O at 1.93, 1.94, 1.97 and 2.06 Å; nearest metal Zn at 2.71 Å", "moved_from_there_Å": 0.11, "initial-state_shift_in_r²SCAN_eV": 0.55, "of_which_the_change_from_the_perfect_film_eV": 0.89, "shift_with_the_hole_eV": {"r²SCAN": 0.21, "LAK": 0.17, "HSE06": 0.22}}], "other_atoms_within_4_Å": {"columns": "the atom (and its neighbours), its distance from the defect in Å, its initial-state shift in r²SCAN, and the change in that from the perfect film, in eV", "rows": ["Zn 44 (3 O and 1 H, was 4 O) 1.73 0.86 0.97", "Zn 71 (3 O and 1 H, was 4 O) 2.09 0.96 0.86", "Zn 68 (4 O) 2.10 0.57 0.23", "O 134 (Zn3) 2.81 -0.15 0.33", "O 119 (InZn3) 2.92 -0.44 -0.02", "O 131 (Zn4) 2.93 0.69 0.50", "O 101 (Zn4) 2.95 0.34 0.21", "O 114 (In2Zn2) 3.02 0.31 0.17", "Zn 55 (3 O, was 4 O) 3.11 0.86 0.57", "O 104 (Zn4) 3.16 -0.40 0.02", "O 135 (Zn3, was Zn4) 3.20 -0.14 -0.34", "O 136 (Zn4) 3.22 0.14 0.17", "O 72 (In2Zn2) 3.22 0.23 0.11", "O 97 (In2Zn2) 3.43 0.42 0.25", "In 0 (5 O) 3.60 -0.07 0.01", "In 5 (5 O) 3.69 0.16 0.13", "Zn 35 (3 O) 3.77 1.14 0.07", "Zn 49 (4 O) 3.86 0.05 0.15", "Zn 56 (5 O) 3.86 -0.65 -0.14", "Zn 50 (4 O) 3.90 -0.03 -0.10"]}, "initial-state_shifts_in_r²SCAN_of_the_cell's_77_O": {"mean_change_from_the_perfect_film_of_the_11_within_4_Å_eV": 0.18, "greatest_eV": {"here": 0.73, "at_the_same_sites_in_the_perfect_film": 0.67}, "number_over_+0.8_eV": {"here": 0, "at_the_same_sites_in_the_perfect_film": 0}}, "rough_addition_to_the_shifts_beside_the_defect_if_it_were_alone,_with_no_background_or_free_carriers,_as_a_point_charge_in_the_film's_calculated_static_permittivity_eV": 0.23, "mean_seconds_for_one_hole_on_16_vCPUs,_with_the_last_two_starting_from_r²SCAN's_orbitals": {"the start in PBEsol": 138, "r²SCAN": 226, "LAK": 274, "HSE06": 1578}, "run_times": ["r²SCAN ground state, with core levels and field gradients, in VASP, 2 runs (150 atoms): 480 to 481 s each on 16 vCPUs (AMD EPYC, Intel Xeon).", "single points with a core hole in r²SCAN, then LAK, then HSE06, in VASP, 2 runs (150 atoms): 2,006 to 2,428 s each on 16 vCPUs (AMD EPYC, Intel Xeon).", "LAK ground state, with core levels and field gradients, in VASP (150 atoms): 348 s on 16 vCPUs (AMD EPYC).", "HSE06 ground state, with core levels and field gradients, in VASP (150 atoms): 2,918 s on 16 vCPUs (AMD EPYC)."]}